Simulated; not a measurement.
{"formula": "Zr3SiO8", "space_group": "I-42m", "property": "second-order optical susceptibility", "method": {"name": "r²SCAN perturbation theory to third order, for the electrons at low frequency with the ions held", "program": "The DFT code, with our own scripts for the figures over directions", "known_error": "In our tests on 17 crystals with gaps over 1.5 eV in r²SCAN, a main entry was typically 15% from the one measured with infrared light and at worst 3 times it, in NaNO₂, and small entries were far rougher."}, "notes": ["The response has local fields but no excitons, and keeps r²SCAN's own gap, which is about 4.5 eV on its k-mesh, though a mesh can miss the band edges.", "d is half of χ⁽²⁾, in Voigt's notation with x, y and z along a, b and c. Symmetry, and Kleinman's at low frequency, gives the entries that aren't listed, and all change sign in the inverted crystal.", "A powder's d is Kurtz and Perry's root mean square over orientations, which ignores phase matching. The largest d is a size, without its sign.", "A direction in square brackets is a lattice vector's.", "The remaining notes are on the crystal's structure and ground state.", "The gap in r²SCAN is typically 20 to 30% too narrow, by our tests."], "structure": {"cell": {"a": 4.966, "c": 10.455}, "sites": [["Zr", "2a", 0, 0, 0], ["Zr", "4d", 0, 0.5, 0.25], ["Si", "2b", 0, 0, 0.5], ["O", "8i", 0.1893, 0.1893, 0.1613], ["O", "8i", 0.201, 0.201, 0.4161]], "relaxed_in": "r²SCAN", "starting_structure": "a calculated one from the Open Quantum Materials Database"}, "values": {"powder_d_pm_per_V": 3.22, "largest_d_with_pump_and_harmonic_polarised_alike_pm_per_V": 4.4, "light_polarised_for_that_d": "along [221]", "d_pm_per_V": {"d14": 3.81}, "refractive_indices_for_light_polarised": {"across c": 2.172, "along c": 2.102}, "miller_ratio_pm_per_V": 0.068}, "ground_state": {"method": "r²SCAN", "program": "dft", "energy_above_hull_meV_per_atom": 47, "magnetic_order": "none"}, "notes_on_the_results": {"notes": ["Miller's ratio is the powder's d over the cube of the mean linear susceptibility. The run bounds its own numerical error at 0.01 pm/V in an entry of d."]}, "run_times": {"this_property": ["r²SCAN DFPT Raman tensors and χ⁽²⁾ with their ground state (12 atoms, 4×4×4 k-mesh, further k-points of its own for the field's response): 15 s on 16 vCPUs (AMD EPYC)."]}}